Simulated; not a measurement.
{"formula": "SiNCl", "space_group": "Pca2_1", "property": "spin–orbit splittings at the band edges", "method": {"name": "r²SCAN with spin–orbit coupling", "program": "dft", "known_error": "In our tests on 11 semiconductors with no atom heavier than tellurium, r²SCAN's split-off energies were typically 5% under the measured ones (in Carrier and Wei, arXiv:cond-mat/0403409), while its gaps are usually too narrow, and its spin splittings have had only one test against measurement (Sakano et al., arXiv:1205.3005)."}, "notes": ["The bands, and so the gap, were made self-consistent with spin–orbit coupling, with no atom moved.", "Coordinates of k are in the reciprocal axes of the conventional cell.", "The remaining notes are on the crystal's structure and ground state.", "The gap in r²SCAN+rVV10 is typically 20 to 30% too narrow, by our tests."], "values": {"r²SCAN_gap_without_the_coupling_eV": 6.11, "r²SCAN_gap_with_the_coupling_eV": 6.1, "valence_top_at": "near k = (0.04, 0, 0)", "conduction_bottom_at": "zone-boundary point k = (0, 0.5, 0)", "valence_spin_splitting_meV": 9, "valence_spin_splitting_coefficient_α_eV_Å": 0.1, "conduction_spin_splitting_meV": 0, "conduction_spin_splitting_coefficient_α_eV_Å": "under 0.05"}, "structure": {"cell": {"a": 5.461, "b": 7.861, "c": 4.856}, "sites": [["Si", "4a", 0.0957, 0.0847, 0], ["N", "4a", 0.1263, 0.04, 0.3456], ["Cl", "4a", 0.007, 0.3328, 0.9377]], "relaxed_in": "r²SCAN+rVV10", "starting_structure": "a calculated one from the Alexandria database"}, "ground_state": {"method": "r²SCAN+rVV10", "program": "dft", "energy_above_hull_meV_per_atom": 0, "magnetic_order": "none"}, "notes_on_the_results": {"notes": ["Without the coupling, neither edge is a threefold level that lies clear of the other bands, so no split-off energy is given.", "Spins at the valence edge: the band's two branches lie 9.1 meV apart. The edge lies 0.048 Å⁻¹ from Γ, where time reversal makes them meet, and 2.9 meV higher than the band there. Near Γ they part by 2αk, with a linear coefficient α of 0.10 eV Å along [1 0 0] and next to nothing across it. The spins keep mostly to one axis, along [0 1 0]. Their component along it makes up 100% of their squared length, with each direction of k weighted by its splitting squared. Rashba's pattern makes up 50% of the spins' squared length, with the same weights.", "Spins at the conduction edge: the band's two branches lie within 1 meV of each other. Near the zone-boundary point k = (0, 0.5, 0) they have no splitting that is linear in k, or one with a coefficient under 0.05 eV Å. The fit gives about 0.008, which is too small to be resolved here."]}, "run_times": {"this_property": ["r²SCAN single point, 2 runs (12 atoms): 11 s (48 k-points) and 21 s (180 k-points) on 4 vCPUs (Intel Xeon).", "r²SCAN single point with band energies (12 atoms, 48 k-points, bands at 93 k-points): 8 s on 16 vCPUs (Intel Xeon).", "r²SCAN single point with band energies (12 atoms, 48 k-points, bands at 24 k-points): 21 s on 4 vCPUs (Intel Xeon).", "r²SCAN+SOC single point with band energies (12 atoms, 48 k-points, with a search for the band edges over many further k-points): 28 s on 16 vCPUs (Intel Xeon).", "Together these used 13 vCPU-minutes."]}}